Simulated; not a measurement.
{"formula": "La2Zn2SbAsO2", "space_group": "P4mm", "property": "band gap under pressure", "method": {"name": "r²SCAN, from cells of slightly less and more volume with the shape and atoms relaxed, at 0 K", "program": "dft", "known_error": "In our tests of r²SCAN on nine mostly stiff crystals without moments, the gap's dE/d ln V was on average 1.0 eV from the measured one and its dE/dP 7 meV per GPa, though a soft crystal's error per GPa can be many times that."}, "notes": ["The remaining notes are on the crystal's structure and ground state.", "The ground state's two gaps alone don't show whether spin–orbit coupling has inverted the bands.", "With spin–orbit coupling a gap in r²SCAN is usually too narrow, unless the bands are inverted, so it needn't be nearer the real one than the gap without."], "caution": "Some of these results are doubtful; see the notes after them.", "structure": {"cell": {"a": 4.158, "c": 9.367}, "sites": [["La", "1a", 0, 0, 0], ["La", "1b", 0.5, 0.5, 0.2537], ["Zn", "2c", 0.5, 0, 0.6485], ["Sb", "1a", 0, 0, 0.4647], ["As", "1b", 0.5, 0.5, 0.8113], ["O", "2c", 0.5, 0, 0.1279]], "relaxed_in": "r²SCAN", "starting_structure": "a calculated one from the Open Quantum Materials Database"}, "values": {"gap_slope_with_pressure_meV_per_GPa": -14.2, "gap_slope_with_log_volume_eV": 0.97, "least_direct_gap_slope_with_log_volume_eV": 0.97, "hydrostatic_bulk_modulus_GPa": 68.4}, "ground_state": {"method": "r²SCAN", "program": "dft", "energy_above_hull_meV_per_atom": 7, "band_gap_eV": 0.46, "band_gap_with_spin_orbit_eV": 0.29, "magnetic_order": "none"}, "notes_on_the_results": {"notes": ["With 2% less and more volume (steps of 0.02 in ln V), and the shape and atoms relaxed, the pressure changes by +1.43 and −1.31 GPa, which is a bulk modulus of 68.4 GPa. Each 1% of volume changes a by 0.24% and c by 0.52%.", "The r²SCAN gap changes by −22 meV when squeezed and by +17 meV when stretched, so dE/d ln V is 0.97 eV and dE/dP is −14.2 meV per GPa.", "The gap stays direct, so the least direct gap has nearly the same slope.", "A slope of under 1 eV in the volume is within the method's error, so even its sign is unsure.", "Spin–orbit coupling may invert the bands, and these values, which leave it out, could then be far off.", "The remaining notes are on the crystal's structure and ground state.", "In r²SCAN, a gap as narrow as this crystal's is often half the real one, or less."]}, "run_times": {"this_property": ["r²SCAN relaxation in a fixed cell, 5 runs (8 atoms, 256 k-points): from 29 s (2 steps) to 43 s (3 steps) on 4 vCPUs (AMD EPYC), summing to 2.9 min.", "r²SCAN single point with band energies, 3 runs (8 atoms): from 14 s (144 k-points, bands at 24 k-points) to 19 s (128 k-points, bands at 54 k-points) on 4 vCPUs (AMD EPYC), summing to 48 s.", "Together these used 15 vCPU-minutes."]}}